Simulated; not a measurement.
{"formula": "Sc2AsSe", "space_group": "R3m", "property": "relaxed structure and formation energy", "method": {"name": "r²SCAN", "program": "dft", "known_error": "On compounds other than oxides and halides in our tests, it missed measured formation enthalpies by 0.06 eV per atom and volumes by 1.6% on average. Its competing phases and elements may have used any of our builds. Put on one zero, their energies agreed within 0.13 meV per atom in nine of ten, but about one magnetic run in fifty ended in another state."}, "notes": ["A learned potential took the relaxation's first steps, and DFT finished it. No distortion of lower symmetry was looked for, except any that an order of spins or orbitals brings, so the crystal may be unstable against one.", "The hull is built from a list of measured and predicted phases of these elements, in the same method. Most of those were relaxed by a learned potential and then loosely by DFT, which in a few left the potential's cell as it was.", "In our tests the cohesive energies of 22 transition metals missed by 0.4 eV per atom on average, and a compound carries its elements' errors in proportion.", "The states at the Fermi level are averaged over about 0.1 eV.", "A label such as Sc1 counts that element's sites, in the structure's order.", "The formation energy is relative to hcp Sc (ferromagnetic in r²SCAN, unlike the real metal; the moments lower that metal by about 40 meV per Sc atom), black As (not its usual form) and trigonal Se."], "structure": {"cell": {"a": 3.801, "c": 19.922}, "sites": [["Sc", "3a", 0, 0, 0], ["Sc", "3a", 0, 0, 0.1801], ["As", "3a", 0, 0, 0.588], ["Se", "3a", 0, 0, 0.7584]], "relaxed_in": "r²SCAN", "before_relaxation": {"source": "a calculated one from the Alexandria database", "space_group": "R3m", "cell": {"a": 3.813, "c": 19.971}, "sites": [["Sc", "3a", 0, 0, 0], ["Sc", "3a", 0, 0, 0.1797], ["As", "3a", 0, 0, 0.5878], ["Se", "3a", 0, 0, 0.7579]]}}, "values": {"formation_energy_eV_per_atom": -1.682, "energy_above_hull_meV_per_atom": 86, "cohesive_energy_eV_per_atom": 5.04, "band_gap_eV": 0.0, "states_at_fermi_level_per_eV_per_atom": 0.64, "unenhanced_sommerfeld_coefficient_mJ_per_K2_per_mol_of_atoms": 1.51, "density_g_per_cm3": 4.87, "volume_Å3_per_atom": 20.77, "magnetic_order": "none", "dimensions_of_bonding": 3, "is_polar": true, "nearest_neighbours_Å": {"Sc–As": 2.65, "Sc–Se": 2.81}, "neighbours": {"Sc1": "3 As at 2.70 Å, 3 Se at 2.86 Å and 1 Sc at 3.59 Å [ScAs₃Se₃ trigonal prism]", "Sc2": "3 As at 2.65 Å, 3 Se at 2.81 Å and 1 Sc at 3.59 Å [ScAs₃Se₃ octahedron, angles 85 to 92°]", "As": "6 Sc (3 at 2.65 and 3 at 2.70 Å)", "Se": "6 Sc (3 at 2.81 and 3 at 2.86 Å)"}, "lowest_mixture_of_other_formulas": [{"formula": "Sc3AsSe2", "space_group": "C2/m", "share_of_atoms": 0.5, "formation_energy_eV_per_atom": -1.786, "structure_is_by_analogy": true}, {"formula": "Sc3As2Se", "space_group": "Immm", "share_of_atoms": 0.5, "formation_energy_eV_per_atom": -1.724, "structure_is_from": "OQMD"}], "energy_above_that_mixture_meV_per_atom": 73}, "notes_on_the_results": {"notes": ["Through its 3 As and 3 Se, each Sc shares a face with 1 Sc, edges with 9 Sc, and corners with 9 Sc (Sc–Se/As–Sc 134 to 179°).", "The crystal lies 86 meV per atom above another structure of this formula, one from Alexandria in space group P6_3/mmc. That structure has a formation energy of −1.767 eV per atom and 20.6 Å³ per atom, and is listed with 8 atoms in its primitive cell. On its own mesh of k-points, that structure's gap is zero in r²SCAN.", "No lower state came from starting with parallel or opposed spins. The first, coarse run had moments, which died in the relaxation."]}, "run_times": {"relaxation_and_ground_state": ["The learned potential PET-MAD, first guess at the structure, which DFT may not use (4 atoms): 7 s on 4 vCPUs (AMD EPYC).", "r²SCAN single point, 8 runs: from 7 s (4 atoms, 400 k-points, light settings) to 76 s (8 atoms, 200 k-points, spin-polarised, light settings) on 4 vCPUs (Intel Xeon), summing to 3.8 min.", "r²SCAN relaxation, 2 runs (4 atoms, 500 k-points, spin-polarised, 4 steps): 26 to 28 s each on 4 vCPUs (Intel Xeon).", "r²SCAN relaxation (4 atoms, 2,916 k-points, 4 steps): 16 s on 16 vCPUs (Intel Xeon).", "r²SCAN single point with band energies (4 atoms, 500 k-points, bands at 300 k-points): 16 s on 4 vCPUs (Intel Xeon).", "Together these used 24 vCPU-minutes."]}}